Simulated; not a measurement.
{"material": "P6₃/m Nb₃Se₄(10-10) on P-6m2 TaN(10-10)", "family": "joints between two conductors", "design": {"substrate": "TaN P-6m2", "film": "Nb3Se4", "fit": 1}, "method": "One abrupt interface between two stoichiometric slabs in vacuum, at 0 K, with the film strained to the substrate. Each crystal was relaxed beforehand in r²SCAN+rVV10 in VASP. The learned potential PET-MAD ranked its faces and endings, and with D3 chose the arrangement, and but for a ferromagnet set the film's thinning and inner displacements and each slab's far face, which DFT holds as they are. r²SCAN+rVV10 in our DFT code (PAW, 480 eV, dipole correction) relaxed up to 6 Å on each side of the interface, and the same atoms of each slab alone, for up to three pairs of endings. The values are those of the pair with the highest work of separation less what its two cuts cost in the potential.", "check_against_measurements": {"summary": "The works were compared with published values for 30 pairs. The 6 pairs of solid elements, whose values rest on estimated surface energies, were 0.27 J/m² off (root mean square), but the 24 of a metal on a carbide, nitride or boride, mostly measured as liquid drops and then raised by 28% (the median by which the solid metals' calculated surface energies exceed their liquids' measured surface tensions), were 1.3 J/m² too high on average, and their differences hardly beat predicting none (1.15 against 1.26 J/m²). The work functions of 41 faces, nearly all of elements, were 0.31 eV off, and 0.11 eV too low on average. Works between other compounds, and the distance, are unchecked. About a fifth of the library was added after this comparison: most of its magnets, ordered alloys and semimetals, every crystal of over 24 atoms, and those with Pr, Nd or a noble gas.", "properties": {"work of separation": {"bar": "missed, with an error in a change of 1.18 J/m², against a bar of 0.45 and 1.44 for predicting no change", "least_change_taken_as_resolved": "1.45 J/m²"}, "contact potential": {"bar": "missed, with an error in a change of 0.41 eV, against a bar of 0.30 and 0.82 for predicting no change", "least_change_taken_as_resolved": "0.45 eV"}}}, "known_limit": "Where a line on other endings gives only their values, their warnings weren't printed. Such an ending may have a field, charge in its bands, next to no gap or rearranged atoms, as about half of those in a test of junctions did.", "warnings": ["Nothing tests whether the two crystals would react, or whether this interface could be grown. Other faces, endings or oxygen contents can give very different values."], "substrate": {"formula": "TaN", "space_group": "P-6m2", "lattice_lengths_A": [2.931, 2.931, 2.881], "face": "(10-10)", "cells_in_the_ending": 1, "outer_planes_before_relaxing": "N, Ta at 0.8 Å, N at 2.5 Å", "bare_work_function_eV": 5.46}, "film": {"formula": "Nb3Se4", "space_group": "P6_3/m", "lattice_lengths_A": [10.063, 10.063, 3.47], "face": "(10-10)", "cells_in_the_ending": 1, "outer_planes_before_relaxing": "Nb, Se at 0.4 Å, Se at 1.5 Å, Nb at 1.9 Å", "bare_work_function_eV": 3.61}, "fit": "3 cells of Nb₃Se₄(10-10) on 12 of TaN(10-10), with [1-213] along [2-429], in 101.3 Å² and 204 atoms; the film is strained by +1.1% and −4.3% in the plane and +1.3% along its normal", "values": {"work_of_separation_J_per_m2": 1.48, "shortest_distance_across_A": 2.04, "contact_potential_eV": -1.85}, "standard_errors": {}, "definitions": {"work_of_separation_J_per_m2": "The energy to part the interface into two relaxed slabs, with the film still strained.", "shortest_distance_across_A": "The shortest distance between an atom of the substrate and one of the film.", "contact_potential_eV": "The film's work function less the substrate's, on the bare faces that join."}, "search": ["the learned potential PET-MAD, with D3's dispersion, relaxed 32 placings of 2 pairs of endings, and has a work of separation of 1.61 J/m² for this one", "TaN ends, before relaxing and in one cell of its face, in N, Ta at 0.8 Å, N at 2.5 Å", "Nb₃Se₄ ends, before relaxing and in one cell of its face, in Nb, Se at 0.4 Å, Se at 1.5 Å, Nb at 1.9 Å"], "other_endings": ["in the same DFT with Nb₃Se₄ ending in Se, Se₂ at 0.5 Å, Nb at 0.9 Å, Nb₂ at 1.9 Å, which ranks 1.02 J/m² behind: contact potential −0.47 eV and work of separation 0.46 J/m²"], "bonding": "shortest distance across 2.04 Å (Nb–N, the film's atom first); contacts within 1.17 times their covalent radii and 0.7 Å of both atoms' shortest: Nb–N 3.9 per nm² at 2.04–2.53 Å, Se–Ta 2.0 per nm² at 3.16–3.24 Å", "structure": {"cell_A": [[8.642, 5.861, 0.0], [-8.642, 5.861, 0.0], [0.0, 0.0, 43.2]], "symbols": "Ta N Ta N Ta N Ta N Ta N Ta N Ta N Ta N Ta N Ta N Ta N Ta N Ta N Ta N Ta N Ta N Ta N Ta N Ta N Ta N Ta N Ta N Ta N Ta N Ta N Ta N Ta N Ta N Ta N Ta N Ta N Ta N Ta N Ta N Ta N Ta N Ta N Ta N Ta N Ta N Ta N Ta N Ta N Ta N Ta N Ta N Ta N Ta N Ta N Ta N Ta N Ta N Ta N Ta N Ta N Ta N Ta N Ta N Ta N Ta N Se Se Se Nb Nb Nb Nb Se Se Se Nb Se Se Nb Se Se Se Nb Nb Nb Nb Se Se Se Nb Se Se Nb Se Se Se Nb Nb Nb Nb Se Se Se Nb Se Se Nb Se Se Se Nb Nb Nb Nb Se Se Se Nb Se Se Nb Se Se Se Nb Nb Nb Nb Se Se Se Nb Se Se Nb Se Se Se Nb Nb Nb Nb Se Se Se Nb Se Se Nb", "substrate_atoms": 120, "positions_from_the_learned_potential_A": [[2.88, 2.93, 7.14], [-4.32, 7.33, 7.98], [-5.76, 7.33, 9.66], [-4.32, 5.86, 10.51], [2.88, 2.93, 12.2], [-4.32, 7.33, 13.04], [-5.76, 7.33, 14.74], [-4.32, 5.86, 15.56], [-5.77, 5.85, 17.32], [-4.35, 7.32, 17.9], [-2.88, 5.86, 7.14], [-1.44, 4.4, 7.98], [-2.88, 4.4, 9.66], [-1.44, 2.93, 10.51], [-2.88, 5.86, 12.2], [-1.44, 4.4, 13.04], [-2.88, 4.4, 14.74], [-1.43, 2.93, 15.57], [-2.88, 2.93, 17.32], [-1.46, 4.4, 17.92], [-2.88, 8.79, 7.14], [-1.44, 7.33, 7.98], [-2.88, 7.33, 9.66], [-1.44, 5.86, 10.51], [-2.88, 8.79, 12.2], [-1.44, 7.33, 13.04], [-2.89, 7.33, 14.74], [-1.46, 5.87, 15.56], [-2.91, 5.85, 17.39], [-1.45, 7.38, 17.97], [5.76, 5.86, 7.14], [-1.44, 10.26, 7.98], [5.76, 4.4, 9.66], [-1.44, 8.79, 10.51], [5.76, 5.86, 12.2], [-1.44, 10.26, 13.04], [5.77, 4.39, 14.74], [-1.44, 8.79, 15.56], [-2.89, 8.8, 17.28], [-1.42, 10.2, 18.03], [0.0, 2.93, 7.14], [1.44, 1.47, 7.98], [0.0, 1.47, 9.66], [-7.2, 5.86, 10.51], [0.0, 2.93, 12.2], [1.44, 1.47, 13.04], [0.0, 1.47, 14.75], [-7.2, 5.86, 15.57], [-8.63, 5.86, 17.35], [1.41, 1.45, 17.94], [0.0, 5.86, 7.14], [1.44, 4.4, 7.98], [0.0, 4.4, 9.66], [1.44, 2.93, 10.51], [-0.0, 5.86, 12.2], [1.44, 4.4, 13.04], [-0.0, 4.4, 14.74], [1.44, 2.94, 15.59], [-0.02, 2.94, 17.38], [1.44, 4.5, 18.02], [0.0, 8.79, 7.14], [1.44, 7.33, 7.98], [0.0, 7.33, 9.66], [1.44, 5.86, 10.51], [0.0, 8.79, 12.2], [1.44, 7.33, 13.04], [0.0, 7.33, 14.74], [1.43, 5.87, 15.56], [-0.02, 5.86, 17.28], [1.45, 7.29, 18.05], [0.0, 0.0, 7.14], [1.44, 10.26, 7.98], [0.0, 10.26, 9.66], [1.44, 8.79, 10.51], [-0.0, 11.72, 12.2], [1.44, 10.26, 13.04], [0.01, 10.25, 14.75], [1.46, 8.78, 15.57], [0.02, 8.83, 17.3], [1.46, 10.26, 17.95], [2.88, 5.86, 7.14], [4.32, 4.4, 7.98], [2.88, 4.4, 9.66], [4.32, 2.93, 10.51], [2.88, 5.86, 12.2], [4.32, 4.4, 13.04], [2.88, 4.4, 14.75], [4.3, 2.94, 15.57], [2.86, 2.89, 17.36], [4.33, 4.4, 18.02], [2.88, 8.79, 7.14], [4.32, 7.33, 7.98], [2.88, 7.33, 9.66], [4.32, 5.86, 10.51], [2.88, 8.79, 12.2], [4.32, 7.33, 13.04], [2.89, 7.32, 14.74], [4.34, 5.86, 15.57], [2.9, 5.88, 17.31], [4.36, 7.33, 17.95], [-5.76, 5.86, 7.14], [-4.32, 4.4, 7.98], [-5.76, 4.4, 9.66], [4.32, 8.79, 10.51], [-5.76, 5.86, 12.2], [-4.32, 4.4, 13.04], [-5.76, 4.39, 14.74], [4.32, 8.79, 15.56], [2.91, 8.8, 17.34], [-4.34, 4.38, 17.93], [-2.88, 2.93, 7.14], [-1.44, 1.47, 7.98], [5.76, 7.33, 9.66], [7.2, 5.86, 10.51], [-2.88, 2.93, 12.2], [-1.44, 1.47, 13.04], [5.77, 7.32, 14.74], [7.21, 5.85, 15.58], [5.79, 5.9, 17.33], [-1.43, 1.47, 17.95], [5.83, 6.23, 36.06], [2.57, 4.81, 35.78], [0.48, 1.85, 35.52], [2.95, 2.36, 34.96], [4.73, 7.7, 34.26], [4.81, 4.88, 34.11], [0.87, 2.48, 32.97], [3.38, 3.05, 32.56], [-7.5, 5.76, 32.61], [3.71, 6.35, 32.3], [5.04, 8.11, 30.64], [0.76, 2.37, 30.24], [5.76, 6.1, 29.19], [-7.15, 6.22, 28.79], [2.86, 2.19, 27.24], [-3.21, 2.79, 26.8], [3.22, 5.54, 26.71], [5.71, 6.07, 26.35], [1.76, 3.66, 25.42], [-6.74, 6.74, 25.21], [3.68, 6.31, 24.27], [6.17, 6.84, 23.9], [3.99, 3.73, 23.82], [0.78, 2.33, 23.41], [2.15, 4.17, 21.94], [3.53, 6.33, 21.4], [2.91, 2.24, 20.47], [4.33, 4.33, 20.07], [2.95, 8.19, 36.06], [-0.31, 6.77, 35.78], [-2.4, 3.81, 35.52], [0.07, 4.32, 34.96], [1.85, 9.65, 34.26], [1.93, 6.83, 34.11], [-2.01, 4.44, 32.97], [0.5, 5.0, 32.56], [-1.74, 1.85, 32.61], [0.83, 8.3, 32.3], [2.16, 10.06, 30.64], [-2.12, 4.33, 30.24], [2.88, 8.05, 29.19], [-1.39, 2.32, 28.79], [-0.02, 4.14, 27.24], [-6.09, 4.74, 26.8], [0.34, 7.49, 26.71], [2.83, 8.02, 26.35], [-1.12, 5.61, 25.42], [-1.0, 2.85, 25.21], [0.81, 8.26, 24.26], [3.29, 8.8, 23.9], [1.07, 5.69, 23.83], [-2.1, 4.31, 23.39], [-0.72, 6.13, 21.81], [0.72, 8.23, 21.28], [-0.02, 4.01, 20.6], [1.41, 6.06, 19.92], [0.07, 10.14, 36.06], [-3.19, 8.72, 35.78], [-5.28, 5.76, 35.52], [-2.82, 6.27, 34.96], [7.61, 5.75, 34.26], [-0.95, 8.79, 34.11], [-4.89, 6.39, 32.97], [-2.38, 6.96, 32.56], [-4.62, 3.81, 32.61], [-2.05, 10.26, 32.3], [7.92, 6.16, 30.64], [-5.0, 6.28, 30.24], [0.0, 10.01, 29.19], [-4.27, 4.27, 28.79], [-2.9, 6.1, 27.24], [-0.33, 0.83, 26.8], [-2.54, 9.44, 26.71], [-0.06, 9.98, 26.35], [-4.0, 7.57, 25.42], [-3.87, 4.8, 25.2], [-2.05, 10.21, 24.27], [0.43, 10.74, 23.9], [-1.78, 7.63, 23.8], [-4.97, 6.26, 23.38], [-3.58, 8.07, 21.84], [-2.15, 10.23, 21.42], [-2.87, 6.04, 20.44], [-1.48, 8.17, 19.96]], "relaxed_positions_A": [[2.88, 2.93, 7.14], [-4.32, 7.33, 7.98], [-5.76, 7.33, 9.66], [-4.32, 5.86, 10.51], [2.88, 2.93, 12.2], [-4.32, 7.33, 13.04], [-5.76, 7.33, 14.74], [-4.32, 5.86, 15.57], [-5.77, 5.85, 17.31], [-4.34, 7.33, 17.88], [-2.88, 5.86, 7.14], [-1.44, 4.4, 7.98], [-2.88, 4.4, 9.66], [-1.44, 2.93, 10.51], [-2.88, 5.86, 12.2], [-1.44, 4.4, 13.04], [-2.88, 4.4, 14.74], [-1.44, 2.93, 15.58], [-2.88, 2.95, 17.32], [-1.45, 4.41, 17.91], [-2.88, 8.79, 7.14], [-1.44, 7.33, 7.98], [-2.88, 7.33, 9.66], [-1.44, 5.86, 10.51], [-2.88, 8.79, 12.2], [-1.44, 7.33, 13.04], [-2.89, 7.32, 14.74], [-1.45, 5.87, 15.58], [-2.91, 5.86, 17.35], [-1.46, 7.38, 18.01], [5.76, 5.86, 7.14], [-1.44, 10.26, 7.98], [5.76, 4.4, 9.66], [-1.44, 8.79, 10.51], [5.76, 5.86, 12.2], [-1.44, 10.26, 13.04], [5.77, 4.4, 14.74], [-1.43, 8.79, 15.57], [-2.89, 8.79, 17.26], [-1.41, 10.2, 18.0], [0.0, 2.93, 7.14], [1.44, 1.47, 7.98], [0.0, 1.47, 9.66], [-7.2, 5.86, 10.51], [0.0, 2.93, 12.2], [1.44, 1.47, 13.04], [0.0, 1.47, 14.75], [-7.2, 5.86, 15.58], [-8.62, 5.87, 17.33], [1.42, 1.46, 17.91], [0.0, 5.86, 7.14], [1.44, 4.4, 7.98], [0.0, 4.4, 9.66], [1.44, 2.93, 10.51], [0.0, 5.86, 12.2], [1.44, 4.4, 13.04], [-0.0, 4.39, 14.74], [1.44, 2.94, 15.6], [-0.02, 2.93, 17.35], [1.45, 4.5, 18.0], [0.0, 8.79, 7.14], [1.44, 7.33, 7.98], [0.0, 7.33, 9.66], [1.44, 5.86, 10.51], [0.0, 8.79, 12.2], [1.44, 7.33, 13.04], [-0.0, 7.33, 14.74], [1.44, 5.87, 15.58], [-0.03, 5.84, 17.27], [1.43, 7.26, 18.08], [0.0, 0.0, 7.14], [1.44, 10.26, 7.98], [0.0, 10.26, 9.66], [1.44, 8.79, 10.51], [0.0, 11.72, 12.2], [1.44, 10.26, 13.04], [0.01, 10.25, 14.74], [1.45, 8.78, 15.59], [0.02, 8.83, 17.3], [1.46, 10.25, 17.94], [2.88, 5.86, 7.14], [4.32, 4.4, 7.98], [2.88, 4.4, 9.66], [4.32, 2.93, 10.51], [2.88, 5.86, 12.2], [4.32, 4.4, 13.04], [2.88, 4.39, 14.74], [4.31, 2.94, 15.58], [2.86, 2.9, 17.34], [4.34, 4.39, 18.0], [2.88, 8.79, 7.14], [4.32, 7.33, 7.98], [2.88, 7.33, 9.66], [4.32, 5.86, 10.51], [2.88, 8.79, 12.2], [4.32, 7.33, 13.04], [2.89, 7.33, 14.74], [4.33, 5.86, 15.58], [2.91, 5.86, 17.28], [4.36, 7.31, 17.95], [-5.76, 5.86, 7.14], [-4.32, 4.4, 7.98], [-5.76, 4.4, 9.66], [4.32, 8.79, 10.51], [-5.76, 5.86, 12.2], [-4.32, 4.4, 13.04], [-5.76, 4.39, 14.74], [4.32, 8.79, 15.58], [2.91, 8.81, 17.34], [-4.34, 4.38, 17.92], [-2.88, 2.93, 7.14], [-1.44, 1.47, 7.98], [5.76, 7.33, 9.66], [7.2, 5.86, 10.51], [-2.88, 2.93, 12.2], [-1.44, 1.47, 13.04], [5.77, 7.32, 14.74], [7.21, 5.86, 15.59], [5.8, 5.9, 17.31], [-1.43, 1.47, 17.93], [5.82, 6.23, 36.12], [2.55, 4.81, 35.85], [0.46, 1.85, 35.59], [2.93, 2.36, 35.03], [4.71, 7.7, 34.33], [4.79, 4.88, 34.18], [0.86, 2.48, 33.04], [3.36, 3.05, 32.63], [-7.52, 5.76, 32.68], [3.7, 6.35, 32.37], [5.02, 8.11, 30.71], [0.75, 2.37, 30.31], [5.75, 6.1, 29.26], [-7.17, 6.22, 28.85], [2.84, 2.19, 27.31], [-3.23, 2.79, 26.87], [3.2, 5.53, 26.78], [5.69, 6.07, 26.42], [1.74, 3.66, 25.48], [-6.78, 6.73, 25.27], [3.65, 6.3, 24.32], [6.14, 6.83, 23.95], [3.96, 3.71, 23.88], [0.75, 2.32, 23.46], [2.12, 4.15, 22.02], [3.53, 6.31, 21.47], [2.88, 2.22, 20.51], [4.23, 4.35, 20.03], [2.93, 8.19, 36.12], [-0.33, 6.76, 35.85], [-2.42, 3.8, 35.59], [0.05, 4.32, 35.03], [1.83, 9.65, 34.33], [1.91, 6.83, 34.18], [-2.02, 4.44, 33.04], [0.48, 5.0, 32.63], [-1.76, 1.85, 32.68], [0.81, 8.3, 32.37], [2.14, 10.06, 30.71], [-2.14, 4.33, 30.31], [2.87, 8.05, 29.26], [-1.41, 2.32, 28.85], [-0.04, 4.14, 27.31], [-6.11, 4.74, 26.87], [0.32, 7.49, 26.78], [2.81, 8.02, 26.42], [-1.14, 5.61, 25.48], [-1.03, 2.84, 25.27], [0.79, 8.25, 24.31], [3.26, 8.79, 23.95], [1.05, 5.69, 23.88], [-2.13, 4.31, 23.45], [-0.76, 6.17, 21.88], [0.7, 8.28, 21.28], [0.03, 4.1, 20.61], [1.5, 6.15, 19.91], [0.05, 10.14, 36.12], [-3.21, 8.72, 35.85], [-5.3, 5.76, 35.59], [-2.83, 6.27, 35.03], [7.59, 5.75, 34.33], [-0.97, 8.79, 34.18], [-4.9, 6.39, 33.04], [-2.4, 6.96, 32.63], [-4.64, 3.8, 32.68], [-2.07, 10.26, 32.37], [7.9, 6.16, 30.71], [-5.02, 6.28, 30.31], [-0.01, 10.01, 29.26], [-4.29, 4.27, 28.85], [-2.92, 6.1, 27.31], [-0.35, 0.83, 26.87], [-2.56, 9.44, 26.78], [-0.07, 9.98, 26.42], [-4.02, 7.57, 25.48], [-3.9, 4.79, 25.26], [-2.1, 10.21, 24.31], [0.38, 10.73, 23.94], [-1.79, 7.64, 23.86], [-5.0, 6.25, 23.45], [-3.6, 8.07, 21.9], [-2.22, 10.23, 21.41], [-2.92, 6.0, 20.5], [-1.56, 8.12, 20.01]], "largest_force_eV_per_A": 0.045}, "run_times": ["structure search with the learned potential PET-MAD and D3 (204 atoms): 250 s on 16 vCPUs (AMD EPYC).", "r²SCAN+rVV10 relaxation of a slab in our DFT code, 5 runs (84 to 204 atoms): 63 to 878 s each on 16 vCPUs (AMD EPYC, Intel Xeon).", "r²SCAN+rVV10 single point of a slab in our DFT code, 2 runs (204 atoms): 288 to 554 s each on 60 vCPUs (AMD EPYC, Intel Xeon).", "r²SCAN+rVV10 single point of a slab in our DFT code, 3 runs (84 to 120 atoms): 84 to 123 s each on 16 vCPUs (AMD EPYC)."]}